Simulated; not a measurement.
{"film": "amorphous InGaZnO₄ (cooled at 3 K/ps)", "defect": "one or two trapped holes", "series": "Trapped holes in amorphous InGaZnO₄ (cooled at 3 K/ps), from site to site", "method": "Plane-wave PAW DFT in our DFT code, at the one k-point (¼, ¼, ¼) and at the film's own fixed lattice. r²SCAN found the structures, with the middle of a smooth cutoff at 330 eV in the searches and then at 540 eV. HSE06, DD-PBE0 and HISS are single points at those structures, at 510 eV. DD-PBE0 has 1/ε∞ = 0.275 of exact exchange, by the film's calculated ε∞, and HISS is a double range-separated hybrid. An even number of electrons was relaxed without spin, and then tested for a lower magnetic state in r²SCAN, but not in the hybrids. \"HSE06, relaxed\" is no single point, but has each structure converged again in HSE06. At each charge DFT relaxed starting structures about the site. Where a first round of those gave a form of the wanted sort, with an even number of electrons, a learned potential proposed more. The lowest form of that sort was taken, which needn't be the lowest in the cell. Where hops were searched, it then settled, step by step, into any lower minimum that it reaches with its charge kept, either over less than 0.2 eV or, if that minimum is no hop away, by a way no higher than its lowest hop. The film wasn't annealed about it. No atom comes or goes, and charge 0 is the perfect film. At +2 two O are bonded, as a peroxide. The first starts lay within about 3.5 Å of the chosen O, and were followed wherever they relaxed to. At +1 one hole is trapped, within 4.2 Å of the chosen O, and may lie on other atoms. A single hole counts as trapped if two atoms have at least 0.45 of its spin in r²SCAN, by Hirshfeld's moments. r²SCAN tends to spread a hole, and to distort the film too little about it. It may find none where a hybrid would, and the hybrids' single points may bind one too weakly. That, or a missed form, would make the correlation energy U too low. So a hole was also relaxed in HSE06 directly, with the metals pushed back from one O near the defect, and the spin set there. It began from r²SCAN's lowest minimum, or from the form with no hole, and r²SCAN's starts may include its result. In \"HSE06, relaxed\", levels and comparisons between sites take the lower of the two forms, unless that hole went over 4.2 Å away. Where it's over 0.1 eV the lower, those comparisons leave out the other methods' values that involve this charge, as a film's means always do. They leave out those values in every method where HSE06's hole didn't stay at the defect, and r²SCAN's lies over 0.2 eV above one that spread or went elsewhere. A formation energy has the Fermi level at the same method's conduction edge and has Kumagai and Oba's correction for a charge's images. A level (q/q′) is the Fermi level at which those charges' lowest forms tie. Unless they say otherwise, levels are counted from the same method's conduction edge in the perfect cell, with its atoms at rest, so a positive one is in the band. The valence edge is that cell's highest filled level, and a level under it means that the holes would rather be in the band. Two charges' forms may lie at different places, and what is calculated from both then includes the energy of that move. The edges are from a 2×2×2 mesh through Γ. Electrons that spread over more than a quarter of the atoms are the band's, and give no value. Atoms' charges and spins, lengths and harmonic wavenumbers are r²SCAN's, the last with all but the defect's own atoms held. A free energy adds the ideal gases, those atoms' modes and an O₂'s spin states, less the chosen O's three modes for each O of the film that those atoms include or replace, and no other change in the film's vibrations or edges. To see whether the glass itself had relaxed, each of r²SCAN's forms was undone and relaxed, which can miss a gain. A form one hop away wasn't, and may include one. It's the end of a hop that was recorded, and others may end lower. In, Ga and Zn count as bonded to O, F or N within 2.65, 2.35 and 2.5 Å, and to Cl within 0.35 more. Two anions are bonded within 2.1 Å, or 2.3 with Cl. A metal's count of O leaves out an added O₂. Its bond to O is broken or made if it passes that length by 0.15 Å on both sides. Coordinates are in Å from the middle of the defect's anions, or from the O that has most of a lone hole, as are a form's distances to the chosen site and to other forms. The film's change leaves out any atom that is added or taken out, with its bonds.", "film's_making": "The film is modelled by 8 cubic, periodic and stoichiometric cells of 168 atoms, with no surface and no hydrogen of their own. A learned potential cooled each from a melt, at 3 K/ps from 1,900 to 700 K, at no pressure. r²SCAN relaxed the cells to zero pressure, though a cube keeps a shear stress of about 1 GPa, and aged them: it put a vacancy (neutral, and +2) or a proton at each O, or a hydride beside each metal atom, relaxed, undid that and relaxed again, and kept any form that was over 0.04 eV lower with no O–O or metal–metal bond. A wider search can still find lower ones. A sputtered or ALD film isn't made so, and its structure may differ.", "known_errors": "At 30 sites of ten such defects in three compositions, r²SCAN's search was repeated with up to twice the starts and other random shakes. Of their 55 forms, 51 kept their energy within 0.05 eV. The other four differed by 0.3 to 0.5 eV (20 to 35% of r²SCAN's mean gap), two each way, so a search can miss a lower form. In cells four times as large, relaxed again in r²SCAN at the lower cutoff and with no new search, 55 formation energies moved by 0.13 eV, and 39 levels by 0.12 (root mean squares; both about 9% of that gap). Those of charged added O, of two holes and of two trapped electrons moved by up to 0.5. One lone hole spread further there. At the same structures, 16 r²SCAN levels differed in VASP by 0.04 eV, and 47 formation energies by 0.08 (root mean squares; 3 and 6% of that gap). From each method's conduction edge, 27 two-electron levels of added O, and of N, F or Cl in an O's place, lay on average 0.60 eV higher in r²SCAN than in the RPA with G₀W₀'s edge, and 0.42 higher in HSE06 (20 and 14% of G₀W₀'s gap). DD-PBE0's and HISS's differed from the RPA's by 2 and 4% of it (root mean squares).", "lab_check": "No energy or level of this defect in an amorphous film was compared with a measurement, so those and their trends with composition are unchecked. We found no sound measured energy of a peroxide of In, Ga or Zn. In crystals, the enthalpies of making Li₂O₂, SrO₂ and BaO₂ from their metals' oxides and O₂ were compared with measured ones, at 298 K and with r²SCAN's harmonic modes. HSE06's were too high by 0.29 eV for each added O (a root mean square; 49% of their size), which misses our bar of 0.2 eV, DD-PBE0's by 49%, HISS's by 41% and r²SCAN's by 27%. HSE06's changes between metals were off by 17% of the measured changes, within our bar of 50%. In crystalline β-Ga₂O₃ a spin resonance is put down to a hole that traps itself on one O, though that is disputed. r²SCAN's search found none there, which is a miss. HSE06's direct relaxation was added after that, and so doesn't count, but traps one, with its level 0.14 eV (3% of the gap) over the valence edge. HSE06's gap of amorphous InGaZnO₄ is 21% under measured ones, and DD-PBE0's and HISS's are 8 to 9% over.", "cell": {"atoms": "In24 Ga24 Zn24 O96", "side_Å": 12.9, "film's_density_g/cm³": 5.88}, "site": "cell 6, site 164, an O that was chosen for having the largest share of its cell's highest filled level in r²SCAN", "that_O_in_the_perfect_film": {"its_metals_(and_how_many_O_each_has)": "Ga at 1.82 Å (4 O), Zn at 1.98 Å (4 O), Zn at 2.02 Å (5 O), Zn at 2.11 Å (5 O)", "Bader_charge_e": -1.31, "electron's_potential_energy_over_the_mean_at_O_eV": 0.53, "atoms_within_3.5_Å_of_it_xyz": "O 0.00 0.00 0.00; Ga -0.24 -1.39 1.15; Zn -1.47 0.66 -1.15; Zn 1.47 0.50 -1.28; Zn -0.20 1.47 1.51; O -1.41 2.21 0.21; O -0.03 1.75 -2.06; O -0.72 -0.33 2.61; O 2.75 0.19 0.23; O 1.33 -2.38 0.81; O -1.66 -2.46 0.80; O 1.47 -0.72 -2.83; O -0.62 -2.68 -1.83; O -2.99 -0.48 -1.32; O 1.46 2.64 1.50; Ga 2.97 -1.50 0.88; Zn -2.35 -2.31 -1.04"}, "cell's_gap_eV": {"r²SCAN": 1.44, "HSE06": 2.57, "DD-PBE0": 3.51, "HISS": 3.5, "HSE06, relaxed": 2.64}, "calculated_static_permittivity_in_the_correction": 12.8, "charges": [{"charge": "+2", "starting_structures": "46, of which 3 shared their charge with a band, or had no bond to hold it", "it_is": "a peroxide ion", "bonds": ["O–O at 1.498 Å"], "its_anions": [{"atom": "O", "its_metals_(and_how_many_O_each_has)": "Zn at 2.23 Å (4 O), In at 2.26 Å (5 O), In at 2.30 Å (5 O)", "Bader_charge_e": -0.7}, {"atom": "O", "its_metals_(and_how_many_O_each_has)": "Ga at 1.97 Å (4 O), Zn at 2.12 Å (5 O), Zn at 2.41 Å (5 O)", "Bader_charge_e": -0.71}], "from_the_chosen_site_Å": 1.98, "film's_change": {"furthest_move": "O by 1.24 Å", "move_over_0.5_Å": "2 O", "bonds_broken": "1 Zn–O", "bonds_made": "1 Zn–O"}, "atoms_within_3.5_Å_xyz": "O -0.10 -0.64 -0.37; O 0.10 0.64 0.37; Ga 0.06 0.06 2.26; Zn -2.22 -0.76 0.29; Zn -1.18 2.15 -0.39; In 0.17 -0.10 -2.55; In 1.57 -2.08 0.29; O -1.37 -1.03 1.99; O 1.90 0.87 -1.79; O 1.66 -0.87 2.04; Zn 1.96 2.05 -0.24; O -2.75 1.02 -0.19; O -1.36 1.38 -2.54; O 0.44 3.21 -0.85", "its_own_atoms'_wavenumbers_cm⁻¹": [824, 528, 403, 368, 300, 234], "formation_energy_eV": {"r²SCAN": 2.83, "HSE06": 3.29, "DD-PBE0": 4.12, "HISS": 4.3, "HSE06, relaxed": 3.34}, "of_which_the_images'_correction_in_r²SCAN_eV": 0.49}, {"charge": "+1", "starting_structures": "11", "atoms_with_at_least_0.1_of_the_hole's_spin": [{"atom": "O", "its_metals_(and_how_many_O_each_has)": "Ga at 1.87 Å (4 O), Zn at 1.99 Å (5 O), Zn at 2.09 Å (5 O)", "Bader_charge_e": -1.01, "spin": 0.49}, {"atom": "O", "its_metals_(and_how_many_O_each_has)": "Zn at 2.00 Å (4 O), In at 2.15 Å (5 O), In at 2.16 Å (5 O)", "Bader_charge_e": -1.03, "spin": 0.41, "from_the_first_Å": 2.32}], "from_the_chosen_site_Å": 0.86, "film's_change": {"furthest_move": "O by 0.86 Å", "move_over_0.5_Å": "1 O", "bonds_broken": "1 Zn–O"}, "atoms_within_3.5_Å_xyz": "O 0.00 0.00 0.00; Ga -0.08 -0.83 1.67; Zn -1.35 1.17 -0.88; Zn 1.67 1.02 -0.74; O -0.38 -2.01 -1.11; O 0.22 2.28 -1.45; O 1.49 -1.84 1.47; O -1.55 -1.88 1.47; Zn -2.22 -1.75 -0.36; O -1.17 2.50 0.78; O 2.61 0.76 0.98; O 1.71 -0.12 -2.33; O -2.91 0.02 -0.79; O -0.46 0.35 3.05; Zn -0.09 2.20 2.30; In -0.01 -1.14 -3.06; In 1.32 -3.05 -0.30", "formation_energy_eV": {"r²SCAN": 1.47, "HSE06": 1.96, "DD-PBE0": 2.4, "HISS": 2.6, "HSE06, relaxed": 1.97}, "of_which_the_images'_correction_in_r²SCAN_eV": 0.12, "the_hole_as_it_relaxed_in_HSE06_directly,_with_that_method's_lengths_and_spins": {"atoms_with_at_least_0.1_of_the_hole's_spin": [{"atom": "O", "its_metals_(and_how_many_O_each_has)": "Ga at 1.87 Å (4 O), Zn at 1.99 Å (4 O), Zn at 2.12 Å (5 O)", "spin": 0.51}, {"atom": "O", "its_metals_(and_how_many_O_each_has)": "Zn at 2.02 Å (4 O), In at 2.15 Å (5 O), In at 2.16 Å (5 O)", "spin": 0.43, "from_the_first_Å": 2.25}], "from_the_chosen_site_Å": 0.86, "from_the_other_charges'_forms_Å": {"+2": 1.1}, "film's_change": {"furthest_move": "O by 0.86 Å", "move_over_0.5_Å": "1 O", "bonds_broken": "1 Zn–O"}, "formation_energy_eV": {"HSE06, relaxed": 1.97}}}], "between_the_charges'_forms_in_r²SCAN_Å": {"+2 and +1": 1.2}, "levels_from_the_conduction_edge_eV": {"(+2/0)": {"r²SCAN": -1.41, "HSE06": -1.65, "DD-PBE0": -2.06, "HISS": -2.15, "HSE06, relaxed": -1.67}, "(+2/+1)": {"r²SCAN": -1.36, "HSE06": -1.33, "DD-PBE0": -1.73, "HISS": -1.7, "HSE06, relaxed": -1.36}, "(+1/0)": {"r²SCAN": -1.47, "HSE06": -1.96, "DD-PBE0": -2.4, "HISS": -2.6, "HSE06, relaxed": -1.97}}, "those_levels_over_the_valence_edge_eV": {"(+2/0)": {"r²SCAN": 0.02, "HSE06": 0.93, "DD-PBE0": 1.45, "HISS": 1.34, "HSE06, relaxed": 0.97}, "(+2/+1)": {"r²SCAN": 0.08, "HSE06": 1.24, "DD-PBE0": 1.78, "HISS": 1.8, "HSE06, relaxed": 1.28}, "(+1/0)": {"r²SCAN": -0.03, "HSE06": 0.61, "DD-PBE0": 1.12, "HISS": 0.89, "HSE06, relaxed": 0.66}}, "correlation_energy_U,_the_second_electron's_level_less_the_first's_eV": {"r²SCAN": -0.12, "HSE06": -0.62, "DD-PBE0": -0.67, "HISS": -0.9, "HSE06, relaxed": -0.61}, "notes": ["In r²SCAN the level (+1/0) is under the valence edge, so that charge's holes would rather be in the band."], "note_on_the_runs": "A run of rough relaxations has up to four, with the time of all and the steps of the longest.", "run_times": ["rough r²SCAN relaxations of a search, in our DFT code, 25 runs (168 atoms): 144 to 1,431 s each on 4 vCPUs (AMD EPYC, Intel Xeon).", "relaxations with a learned potential, and not DFT (168 atoms): 7 s on one shared H100.", "r²SCAN relaxation and single point, in our DFT code, 3 runs (168 atoms): 199 to 686 s each on 8 vCPUs (AMD EPYC, Intel Xeon).", "single points in HSE06, DD-PBE0, HISS, with the search for lower states, in our DFT code, 2 runs (168 atoms): 55 to 115 s each on one H100.", "HSE06 relaxation and single point, in our DFT code, 3 runs (168 atoms): 33 to 53 s each on one H100.", "r²SCAN force constants by finite differences, in our DFT code, 2 runs (168 atoms): 253 to 1,601 s each on 8 vCPUs (Intel Xeon).", "rough r²SCAN relaxations of a search, in our DFT code (168 atoms): 52 s on 8 vCPUs (AMD EPYC).", "single points in HSE06, DD-PBE0, HISS, with the search for lower states, in our DFT code (168 atoms): 43 s on one H200.", "HSE06 relaxation and single point, in our DFT code (168 atoms): 27 s on one H200.", "single points in r²SCAN, HSE06, DD-PBE0, HISS, with the search for lower states, in our DFT code (168 atoms): 142 s on one H200.", "single points in HSE06, with the search for lower states, in our DFT code (168 atoms): 34 s on one H200."]}